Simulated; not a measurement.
{"material": "YSe on ZnSe(001)", "family": "metallic compounds on III–V and II–VI semiconductors", "design": {"semiconductor": "ZnSe", "face": "(001)", "contact": "YSe"}, "name": "YSe on ZnSe(001)", "semiconductor": "ZnSe", "semiconductor_face": "(001)", "contact": "YSe", "contact_structure": "relaxed from COD 1538958", "contact_space_group": "Fm-3m", "spin": "none, so any magnetic order is left out", "terminating_element": null, "segregated_element": null, "method": "Periodic cells of alternating semiconductor and contact, each with two interfaces and its own orientation of the contact, which takes the strain. The learned potential PET-MAD chose each cell's endings and arrangement. Our DFT code then relaxed all but the semiconductor's middle in r²SCAN (PAW, 480 eV). A barrier joins r²SCAN's Fermi level to the bulk's HSE06 band edges through the electrostatic potential in that middle, with spin–orbit coupling in the valence edge. It and the interface energy are means of the cell's two interfaces. The interface energy is against the bulk semiconductor and the strained contact, whose strain energy is the learned potential's, at the chemical potentials given, which are in the middle of any range that is left free, and against the pure element for any added atoms. That with no reservoir has each cell at the potentials that favour it least, of those that the two crystals allow. A relaxation has settled once its forces are under 0.12 eV/Å and the next step promises under 0.03 eV, or once they are under 0.35 eV/Å and two steps have gained under 0.03 eV.", "check_against_measurements": {"summary": "This method failed its comparison with measurements on such contacts. Against 47 published barriers of cleanly laid contacts on III–V crystals, nearly all pure metals and two on an antimony-covered face, it was 0.30 eV off (root mean square), and 0.19 eV too low on average. The difference between two contacts on one crystal was 0.22 eV off, which is worse than the 0.17 eV of predicting none, though the difference between two semiconductors under one metal did beat that. These compounds, the ordered alloys and interface energies are unchecked. So these values are this method's, and aren't known to be a real contact's.", "properties": {}}, "notes": ["every interface is clean and at 0 K; the search lets the outer 3 to 4 Å of each crystal mix, which for a reactive metal can take up most or all of the contact, as that may be only 11 Å thick", "the search is short and can miss the lowest arrangement, and the barriers have no image lowering or band bending", "the k-mesh is shifted to leave out the zone's centre, so states at a band's very edge aren't sampled; a negative barrier means that the Fermi level lies in the band, and its size is rough", "VASP supplied the band edges' small steps from the k-mesh to the true extrema, and the spin–orbit shift", "the comparison with measurements above has no II–VI crystal; in a separate one, electron barriers on ZnS, ZnTe and CdTe were nearly 0.4 eV too low"], "caution": "Some of these results are doubtful; see the notes after them.", "electron_barrier_eV": 0.6, "hole_barrier_eV": 1.69, "hse06_band_gap_eV": 2.29, "interface_energy_J_per_m2": -1.22, "interface_energy_with_no_reservoir_J_per_m2": -0.46, "values_are": "means over the cells", "cells_without_a_result": 0, "barrier_standard_error_eV": 0.21, "barrier_standard_error_is": "from these cells' scatter", "chemical_potentials_against_the_elements_eV": {"Zn": -0.85, "Se": -0.85, "Y": -3.2}, "cells": [{"contact_face": "(100)", "contact_strains_percent": [-1.6, -1.6], "area_angstrom2": 64.2, "formula": "Se56Y17Zn32", "electron_barrier_eV": 0.81, "hole_barrier_eV": 1.48, "interface_energy_J_per_m2": -1.27, "rough_electron_barriers_at_the_semiconductors_upper_and_lower_faces_from_the_field_in_its_middle_eV": [0.66, 0.96], "k_mesh": [4, 4, 1], "largest_force_eV_per_angstrom": 0.118, "relaxation_settled": true, "thickest_mixed_layer_angstrom": 0.0, "contact_atoms": 37, "contact_atoms_over_3.6_angstrom_from_the_semiconductors": 25, "structure_from_the_learned_potential": {"lattice_angstrom": [[8.015, 0.0, 0.0], [0.0, 8.015, 0.0], [0.725, -2.02, 40.526]], "species": ["Se", "Se", "Se", "Se", "Y", "Y", "Y", "Se", "Se", "Se", "Se", "Y", "Y", "Y", "Se", "Se", "Se", "Se", "Zn", "Zn", "Zn", "Zn", "Se", "Se", "Se", "Se", "Zn", "Zn", "Zn", "Zn", "Se", "Se", "Se", "Se", "Zn", "Zn", "Zn", "Zn", "Se", "Se", "Se", "Se", "Zn", "Zn", "Zn", "Zn", "Se", "Se", "Se", "Se", "Zn", "Zn", "Zn", "Zn", "Se", "Se", "Se", "Se", "Zn", "Zn", "Zn", "Zn", "Se", "Se", "Se", "Se", "Zn", "Zn", "Zn", "Zn", "Se", "Se", "Se", "Se", "Zn", "Zn", "Zn", "Zn", "Se", "Se", "Se", "Se", "Y", "Y", "Y", "Y", "Se", "Se", "Se", "Se", "Y", "Se", "Se", "Se", "Se", "Y", "Y", "Y", "Y", "Y", "Y", "Se", "Se", "Se", "Se"], "cartesian_positions_angstrom": [[1.252, 4.008, -17.768], [1.25, 0.019, -17.767], [5.28, 4.059, -17.603], [5.279, 7.978, -17.604], [3.245, 6.02, -17.437], [3.269, 2.012, -17.273], [7.614, 6.019, -16.19], [2.25, 6.018, -14.846], [3.067, 2.011, -14.538], [7.268, 8.01, -14.361], [7.267, 4.032, -14.358], [5.775, 2.014, -13.415], [1.715, 4.061, -12.82], [1.715, 7.979, -12.825], [3.754, 6.012, -11.58], [0.108, 2.01, -11.396], [0.154, 6.018, -11.358], [3.877, 2.003, -11.29], [5.893, 6.011, -10.248], [5.93, 2.004, -9.858], [2.049, 6.012, -9.833], [1.958, 2.004, -9.693], [6.01, 7.941, -8.607], [6.01, 4.081, -8.608], [2.014, 4.032, -8.402], [2.015, 7.99, -8.402], [7.965, 8.0, -7.09], [7.965, 4.022, -7.09], [4.071, 4.009, -7.082], [4.072, 0.0, -7.082], [4.021, 6.011, -5.665], [4.027, 2.004, -5.672], [-0.014, 6.011, -5.662], [-0.02, 2.004, -5.686], [6.011, 2.004, -4.25], [6.011, 6.011, -4.25], [2.004, 2.004, -4.25], [2.004, 6.011, -4.25], [6.011, 4.007, -2.834], [6.011, 8.014, -2.834], [2.004, 4.007, -2.834], [2.004, 8.014, -2.834], [0.0, 8.014, -1.417], [0.0, 4.007, -1.417], [4.007, 8.014, -1.417], [4.007, 4.007, -1.417], [0.0, 2.004, 0.0], [0.0, 6.011, 0.0], [4.007, 2.004, 0.0], [4.007, 6.011, 0.0], [2.004, 6.011, 1.417], [2.004, 2.004, 1.417], [6.011, 6.011, 1.417], [6.011, 2.004, 1.417], [2.004, 8.014, 2.834], [2.004, 4.007, 2.834], [6.011, 8.014, 2.834], [6.011, 4.007, 2.834], [4.007, 4.007, 4.25], [4.007, 8.014, 4.25], [0.0, 4.007, 4.25], [0.0, 0.0, 4.25], [4.006, 6.011, 5.679], [4.006, 2.003, 5.679], [-0.003, 6.009, 5.676], [-0.003, 2.004, 5.676], [2.0, 6.01, 7.077], [6.011, 6.009, 7.081], [2.0, 2.003, 7.076], [6.011, 2.003, 7.081], [1.99, -0.001, 8.51], [6.018, -0.001, 8.516], [6.009, 4.006, 8.519], [1.998, 4.006, 8.513], [4.002, -0.002, 9.88], [4.001, 4.004, 9.906], [-0.0, 4.003, 9.911], [0.0, 8.012, 9.925], [3.992, 6.024, 11.342], [3.992, 1.985, 11.343], [8.014, 2.009, 11.374], [8.014, 5.999, 11.372], [5.967, 5.98, 13.413], [2.029, 2.037, 13.443], [2.028, 5.98, 13.439], [5.967, 2.036, 13.415], [7.994, 8.012, 14.244], [4.006, -0.002, 14.282], [7.995, 4.006, 14.264], [4.004, 4.007, 14.262], [7.997, 8.009, 17.09], [5.986, 2.01, 17.131], [2.009, 2.008, 17.048], [2.01, 5.997, 17.051], [5.986, 5.996, 17.132], [4.007, -0.004, 17.122], [7.997, 4.004, 17.093], [6.03, 5.99, 20.134], [6.031, 2.016, 20.134], [2.021, 5.985, 20.014], [2.022, 2.02, 20.013], [4.025, -0.004, 20.059], [4.032, 4.004, 20.009], [8.028, -0.004, 19.996], [8.026, 4.003, 19.984]]}, "structure_relaxed_in_r2scan": {"lattice_angstrom": [[8.015, 0.0, 0.0], [0.0, 8.015, 0.0], [0.728, -2.01, 40.518]], "species": ["Se", "Se", "Se", "Se", "Y", "Y", "Y", "Se", "Se", "Se", "Se", "Y", "Y", "Y", "Se", "Se", "Se", "Se", "Zn", "Zn", "Zn", "Zn", "Se", "Se", "Se", "Se", "Zn", "Zn", "Zn", "Zn", "Se", "Se", "Se", "Se", "Zn", "Zn", "Zn", "Zn", "Se", "Se", "Se", "Se", "Zn", "Zn", "Zn", "Zn", "Se", "Se", "Se", "Se", "Zn", "Zn", "Zn", "Zn", "Se", "Se", "Se", "Se", "Zn", "Zn", "Zn", "Zn", "Se", "Se", "Se", "Se", "Zn", "Zn", "Zn", "Zn", "Se", "Se", "Se", "Se", "Zn", "Zn", "Zn", "Zn", "Se", "Se", "Se", "Se", "Y", "Y", "Y", "Y", "Se", "Se", "Se", "Se", "Y", "Se", "Se", "Se", "Se", "Y", "Y", "Y", "Y", "Y", "Y", "Se", "Se", "Se", "Se"], "cartesian_positions_angstrom": [[1.234, 4.001, -17.759], [1.234, 0.018, -17.758], [5.263, 4.055, -17.59], [5.263, 7.979, -17.591], [3.235, 6.017, -17.462], [3.242, 2.009, -17.315], [7.598, 6.016, -16.214], [2.231, 6.015, -14.843], [3.056, 2.008, -14.552], [7.24, 7.992, -14.343], [7.239, 4.041, -14.342], [5.755, 2.008, -13.43], [1.674, 4.059, -12.857], [1.675, 7.969, -12.856], [3.75, 6.01, -11.572], [0.121, 2.006, -11.367], [0.147, 6.014, -11.341], [3.918, 2.002, -11.263], [5.884, 6.01, -10.272], [5.949, 2.003, -9.849], [2.052, 6.011, -9.839], [1.987, 2.004, -9.714], [6.015, 7.934, -8.597], [6.015, 4.086, -8.597], [2.018, 4.028, -8.398], [2.018, 7.993, -8.398], [7.968, 7.998, -7.095], [7.968, 4.023, -7.095], [4.074, 4.01, -7.086], [4.074, -0.002, -7.086], [4.022, 6.011, -5.658], [4.028, 2.004, -5.666], [-0.012, 6.01, -5.656], [-0.019, 2.003, -5.68], [6.011, 2.004, -4.25], [6.011, 6.011, -4.25], [2.004, 2.004, -4.25], [2.004, 6.011, -4.25], [6.011, 4.007, -2.834], [6.011, 8.014, -2.834], [2.004, 4.007, -2.834], [2.004, 8.014, -2.834], [0.0, 8.014, -1.417], [0.0, 4.007, -1.417], [4.007, 8.014, -1.417], [4.007, 4.007, -1.417], [0.0, 2.004, 0.0], [0.0, 6.011, 0.0], [4.007, 2.004, 0.0], [4.007, 6.011, 0.0], [2.004, 6.011, 1.417], [2.004, 2.004, 1.417], [6.011, 6.011, 1.417], [6.011, 2.004, 1.417], [2.004, 8.014, 2.834], [2.004, 4.007, 2.834], [6.011, 8.014, 2.834], [6.011, 4.007, 2.834], [4.007, 4.007, 4.25], [4.007, 8.014, 4.25], [0.0, 4.007, 4.25], [0.0, 0.0, 4.25], [4.006, 6.011, 5.671], [4.006, 2.003, 5.67], [-0.003, 6.01, 5.668], [-0.003, 2.004, 5.668], [1.999, 6.009, 7.09], [6.01, 6.009, 7.093], [1.999, 2.005, 7.09], [6.01, 2.005, 7.093], [1.988, -0.0, 8.502], [6.017, -0.0, 8.506], [6.007, 4.007, 8.512], [1.998, 4.007, 8.508], [4.0, 0.0, 9.903], [4.0, 4.007, 9.932], [-0.003, 4.006, 9.934], [-0.002, 8.014, 9.948], [3.993, 6.026, 11.336], [3.993, 1.988, 11.336], [8.012, 2.011, 11.364], [8.012, 6.002, 11.364], [5.964, 5.978, 13.445], [2.031, 2.037, 13.475], [2.031, 5.979, 13.473], [5.964, 2.038, 13.446], [7.994, 8.015, 14.234], [4.005, 0.0, 14.278], [7.996, 4.008, 14.264], [4.005, 4.008, 14.276], [8.0, 8.014, 17.085], [5.985, 2.011, 17.121], [2.009, 2.014, 17.036], [2.009, 6.0, 17.037], [5.985, 6.003, 17.121], [4.006, -0.0, 17.103], [7.989, 4.007, 17.082], [6.039, 5.988, 20.119], [6.039, 2.026, 20.119], [2.016, 5.982, 19.994], [2.017, 2.032, 19.994], [4.029, -0.0, 20.012], [4.028, 4.007, 20.043], [8.028, -0.0, 19.945], [8.029, 4.007, 19.923]]}}, {"contact_face": "(100)", "contact_strains_percent": [-1.6, -1.6], "area_angstrom2": 80.3, "formula": "Se71Y22Zn40", "electron_barrier_eV": 0.39, "hole_barrier_eV": 1.9, "interface_energy_J_per_m2": -1.16, "rough_electron_barriers_at_the_semiconductors_upper_and_lower_faces_from_the_field_in_its_middle_eV": [0.59, 0.19], "k_mesh": [4, 4, 1], "largest_force_eV_per_angstrom": 0.088, "relaxation_settled": true, "thickest_mixed_layer_angstrom": 1.8, "contact_atoms": 47, "contact_atoms_over_3.6_angstrom_from_the_semiconductors": 32, "structure_from_the_learned_potential": {"lattice_angstrom": [[4.007, 8.015, 0.0], [-8.015, 4.007, 0.0], [-0.046, -1.978, 40.932]], "species": ["Se", "Se", "Se", "Se", "Se", "Y", "Y", "Y", "Y", "Se", "Se", "Se", "Se", "Se", "Y", "Y", "Y", "Y", "Se", "Se", "Se", "Se", "Se", "Zn", "Zn", "Zn", "Zn", "Zn", "Se", "Se", "Se", "Se", "Se", "Zn", "Zn", "Zn", "Zn", "Zn", "Se", "Se", "Se", "Se", "Se", "Zn", "Zn", "Zn", "Zn", "Zn", "Se", "Se", "Se", "Se", "Se", "Zn", "Zn", "Zn", "Zn", "Zn", "Se", "Se", "Se", "Se", "Se", "Zn", "Zn", "Zn", "Zn", "Zn", "Se", "Se", "Se", "Se", "Se", "Zn", "Zn", "Zn", "Zn", "Zn", "Se", "Se", "Se", "Se", "Se", "Zn", "Zn", "Zn", "Zn", "Zn", "Se", "Se", "Se", "Se", "Se", "Zn", "Zn", "Zn", "Zn", "Zn", "Se", "Se", "Se", "Se", "Se", "Y", "Y", "Y", "Y", "Se", "Se", "Se", "Se", "Se", "Se", "Y", "Y", "Y", "Y", "Y", "Se", "Se", "Se", "Se", "Se", "Y", "Y", "Y", "Y", "Y", "Se", "Se", "Se", "Se", "Se"], "cartesian_positions_angstrom": [[-1.665, 1.124, -17.64], [-3.35, 9.508, -17.553], [-0.891, 6.768, -17.467], [1.455, 3.56, -17.516], [-3.917, 4.345, -17.539], [1.974, 6.346, -17.339], [-0.469, 9.652, -16.958], [-1.262, 3.852, -16.526], [-3.915, 6.888, -16.336], [-2.038, 5.777, -14.46], [-2.275, 1.962, -14.5], [1.981, 6.238, -14.478], [-5.887, 5.93, -14.412], [-1.825, 10.124, -14.451], [-7.971, 4.044, -13.547], [-0.149, 7.949, -13.369], [-3.948, 4.028, -13.281], [-5.991, 8.018, -12.368], [-4.076, 10.059, -11.446], [0.077, 2.003, -11.444], [0.058, 5.956, -11.361], [0.005, 9.951, -11.316], [-4.048, 6.088, -11.303], [-2.065, 9.969, -9.959], [-1.936, 2.03, -9.957], [-1.993, 6.012, -9.917], [2.018, 6.173, -9.86], [-6.018, 5.874, -9.84], [2.001, 4.02, -8.582], [-1.992, 4.008, -8.535], [-2.006, 8.006, -8.52], [-6.025, 3.916, -8.473], [2.027, 8.102, -8.459], [-4.022, 8.0, -7.107], [0.014, 4.023, -7.107], [-3.988, 3.994, -7.083], [-0.012, 8.031, -7.073], [-8.006, 4.005, -7.027], [0.001, 10.022, -5.666], [-4.011, 6.005, -5.69], [-4.013, 9.993, -5.675], [0.008, 2.028, -5.678], [0.002, 6.015, -5.687], [2.004, 6.011, -4.25], [-2.004, 2.004, -4.25], [-2.004, 6.011, -4.25], [-2.004, 10.018, -4.25], [-6.011, 6.011, -4.25], [2.004, 8.014, -2.834], [-2.004, 4.007, -2.834], [-2.004, 8.014, -2.834], [-6.011, 4.007, -2.834], [-6.011, 8.014, -2.834], [-4.007, 8.014, -1.417], [0.0, 0.0, -1.417], [0.0, 4.007, -1.417], [0.0, 8.014, -1.417], [-4.007, 4.007, -1.417], [-4.007, 10.018, 0.0], [0.0, 2.004, 0.0], [0.0, 6.011, 0.0], [0.0, 10.018, 0.0], [-4.007, 6.011, 0.0], [-2.004, 6.011, 1.417], [-2.004, 10.018, 1.417], [-6.011, 6.011, 1.417], [2.004, 6.011, 1.417], [-2.004, 2.004, 1.417], [-2.004, 8.014, 2.834], [-6.011, 4.007, 2.834], [-6.011, 8.014, 2.834], [2.004, 8.014, 2.834], [-2.004, 4.007, 2.834], [0.0, 4.007, 4.25], [0.0, 8.014, 4.25], [-4.007, 4.007, 4.25], [-4.007, 8.014, 4.25], [0.0, 0.0, 4.25], [-0.0, 6.007, 5.682], [-0.002, 10.016, 5.683], [-3.986, 6.012, 5.672], [-4.017, 10.015, 5.673], [-0.019, 2.008, 5.678], [-6.005, 6.034, 7.034], [2.002, 6.02, 7.084], [-2.016, 9.994, 7.072], [-1.992, 5.995, 7.1], [-2.015, 2.0, 7.107], [-6.068, 4.028, 8.437], [-5.956, 8.011, 8.501], [1.977, 8.002, 8.547], [-2.025, 4.001, 8.548], [-1.977, 8.006, 8.533], [0.071, 3.993, 9.856], [-4.139, 3.979, 9.864], [0.001, 0.084, 9.892], [-3.967, 7.972, 9.933], [-0.007, 8.068, 9.983], [-3.802, 10.048, 11.317], [-4.042, 5.949, 11.368], [-0.185, 2.057, 11.387], [-0.044, 5.953, 11.412], [-3.988, 2.077, 11.428], [-2.086, 4.233, 12.679], [2.135, 6.542, 13.114], [-6.164, 5.863, 13.312], [-1.905, 9.508, 13.486], [-4.366, 3.892, 14.428], [-4.879, 8.281, 14.326], [0.776, 8.567, 14.565], [-0.132, 3.409, 14.672], [-2.012, 6.562, 14.668], [-3.669, 11.65, 14.678], [-1.333, 1.615, 16.373], [-3.571, 5.207, 16.766], [1.74, 4.26, 16.733], [-0.572, 7.496, 16.81], [-2.895, 10.785, 17.334], [-6.502, 5.58, 17.604], [-4.045, 2.272, 17.632], [2.212, 6.995, 17.639], [-3.382, 7.982, 17.683], [-0.92, 4.723, 17.746], [-3.344, 7.919, 20.578], [2.276, 7.186, 20.521], [-4.096, 2.355, 20.502], [-6.54, 5.554, 20.566], [-0.97, 4.751, 20.594], [-2.919, 10.757, 20.312], [-1.308, 1.95, 20.524], [-3.748, 5.139, 20.154], [1.86, 4.357, 20.574], [-0.544, 7.575, 20.723]]}, "structure_relaxed_in_r2scan": {"lattice_angstrom": [[4.007, 8.015, 0.0], [-8.015, 4.007, 0.0], [0.043, -1.965, 40.848]], "species": ["Se", "Se", "Se", "Se", "Se", "Y", "Y", "Y", "Y", "Se", "Se", "Se", "Se", "Se", "Y", "Y", "Y", "Y", "Se", "Se", "Se", "Se", "Se", "Zn", "Zn", "Zn", "Zn", "Zn", "Se", "Se", "Se", "Se", "Se", "Zn", "Zn", "Zn", "Zn", "Zn", "Se", "Se", "Se", "Se", "Se", "Zn", "Zn", "Zn", "Zn", "Zn", "Se", "Se", "Se", "Se", "Se", "Zn", "Zn", "Zn", "Zn", "Zn", "Se", "Se", "Se", "Se", "Se", "Zn", "Zn", "Zn", "Zn", "Zn", "Se", "Se", "Se", "Se", "Se", "Zn", "Zn", "Zn", "Zn", "Zn", "Se", "Se", "Se", "Se", "Se", "Zn", "Zn", "Zn", "Zn", "Zn", "Se", "Se", "Se", "Se", "Se", "Zn", "Zn", "Zn", "Zn", "Zn", "Se", "Se", "Se", "Se", "Se", "Y", "Y", "Y", "Y", "Se", "Se", "Se", "Se", "Se", "Se", "Y", "Y", "Y", "Y", "Y", "Se", "Se", "Se", "Se", "Se", "Y", "Y", "Y", "Y", "Y", "Se", "Se", "Se", "Se", "Se"], "cartesian_positions_angstrom": [[-1.703, 1.086, -17.638], [-3.387, 9.53, -17.522], [-0.913, 6.755, -17.462], [1.452, 3.546, -17.475], [-4.02, 4.335, -17.477], [1.94, 6.331, -17.308], [-0.517, 9.621, -17.009], [-1.313, 3.836, -16.686], [-3.889, 6.879, -16.374], [-2.021, 5.745, -14.483], [-2.222, 1.959, -14.47], [2.003, 6.228, -14.452], [-5.866, 5.946, -14.388], [-1.825, 10.131, -14.437], [-7.969, 4.07, -13.543], [-0.137, 7.967, -13.415], [-3.92, 4.015, -13.302], [-5.98, 8.025, -12.381], [-4.068, 10.066, -11.417], [0.091, 2.012, -11.405], [0.06, 5.97, -11.357], [0.011, 9.954, -11.301], [-4.029, 6.081, -11.297], [-2.056, 9.973, -9.964], [-1.935, 2.039, -9.962], [-1.979, 6.02, -9.928], [2.018, 6.193, -9.866], [-5.998, 5.867, -9.84], [2.007, 4.027, -8.574], [-1.988, 4.018, -8.524], [-2.002, 8.008, -8.508], [-6.016, 3.918, -8.457], [2.026, 8.109, -8.444], [-4.022, 8.002, -7.114], [0.022, 4.025, -7.115], [-3.979, 3.997, -7.085], [-0.014, 8.034, -7.074], [-8.002, 4.007, -7.026], [0.002, 10.024, -5.658], [-4.01, 6.008, -5.684], [-4.012, 9.994, -5.669], [0.008, 2.031, -5.671], [0.003, 6.016, -5.682], [2.004, 6.011, -4.25], [-2.004, 2.004, -4.25], [-2.004, 6.011, -4.25], [-2.004, 10.018, -4.25], [-6.011, 6.011, -4.25], [2.004, 8.014, -2.834], [-2.004, 4.007, -2.834], [-2.004, 8.014, -2.834], [-6.011, 4.007, -2.834], [-6.011, 8.014, -2.834], [-4.007, 8.014, -1.417], [0.0, 0.0, -1.417], [0.0, 4.007, -1.417], [0.0, 8.014, -1.417], [-4.007, 4.007, -1.417], [-4.007, 10.018, 0.0], [0.0, 2.004, 0.0], [0.0, 6.011, 0.0], [0.0, 10.018, 0.0], [-4.007, 6.011, 0.0], [-2.004, 6.011, 1.417], [-2.004, 10.018, 1.417], [-6.011, 6.011, 1.417], [2.004, 6.011, 1.417], [-2.004, 2.004, 1.417], [-2.004, 8.014, 2.834], [-6.011, 4.007, 2.834], [-6.011, 8.014, 2.834], [2.004, 8.014, 2.834], [-2.004, 4.007, 2.834], [0.0, 4.007, 4.25], [0.0, 8.014, 4.25], [-4.007, 4.007, 4.25], [-4.007, 8.014, 4.25], [0.0, 0.0, 4.25], [-0.004, 6.008, 5.673], [-0.004, 10.015, 5.673], [-3.99, 6.013, 5.662], [-4.021, 10.016, 5.662], [-0.023, 2.007, 5.667], [-6.01, 6.03, 7.043], [1.997, 6.024, 7.094], [-2.02, 9.99, 7.079], [-1.999, 5.993, 7.114], [-2.018, 2.001, 7.12], [-6.076, 4.021, 8.429], [-5.964, 8.01, 8.488], [1.97, 8.002, 8.539], [-2.037, 4.0, 8.536], [-1.986, 8.007, 8.524], [0.064, 3.984, 9.867], [-4.157, 3.957, 9.887], [-0.006, 0.063, 9.918], [-3.979, 7.989, 9.953], [-0.017, 8.089, 10.006], [-3.835, 10.038, 11.32], [-4.053, 5.947, 11.354], [-0.176, 2.051, 11.363], [-0.086, 5.951, 11.373], [-4.014, 2.078, 11.437], [-2.121, 4.25, 12.749], [2.076, 6.5, 13.115], [-6.161, 5.874, 13.31], [-1.938, 9.436, 13.588], [-4.432, 3.89, 14.505], [-4.879, 8.293, 14.341], [0.793, 8.599, 14.499], [-0.117, 3.436, 14.655], [-2.015, 6.526, 14.624], [-3.741, 11.712, 14.569], [-1.32, 1.575, 16.313], [-3.559, 5.198, 16.825], [1.763, 4.26, 16.769], [-0.595, 7.577, 16.738], [-2.775, 10.725, 17.079], [-6.493, 5.557, 17.563], [-3.913, 2.28, 17.647], [2.243, 6.999, 17.574], [-3.39, 7.969, 17.664], [-0.886, 4.771, 17.719], [-3.29, 7.945, 20.509], [2.336, 7.2, 20.43], [-4.07, 2.374, 20.477], [-6.509, 5.532, 20.512], [-0.934, 4.766, 20.527], [-2.872, 10.752, 20.178], [-1.27, 1.965, 20.703], [-3.715, 5.155, 20.189], [1.9, 4.355, 20.543], [-0.491, 7.582, 20.683]]}}], "notes_on_the_results": {"notes": ["at electron barriers under 0.22 eV the Fermi level is inside r²SCAN's own conduction band, whose electrons may hold the barrier up", "in 1 of its 2 cells the two crystals have mixed, so the interface isn't abrupt: the barrier there is that of the mixed layer found, and not of the contact's own crystal and face, and the interface energy includes the heat of that reaction, as far as this thin cell and short search let it go", "the search could add or remove atoms at the chemical potentials given, as if from a reservoir, and the interface energy includes what that gained; had the two crystals been their only source, with pure elements left over, the same cells would give −0.46 J/m², or less if those elements reacted in turn", "the calculated gap is 0.2 to 0.4 eV narrower than the measured one"]}, "run_times": ["structure search with the learned potential PET-MAD, 2 runs (105 to 133 atoms): 580 to 645 s each on 16 vCPUs (AMD EPYC).", "r²SCAN relaxation in our DFT code, 2 runs (105 to 133 atoms): 134 to 218 s each on 16 vCPUs (AMD EPYC).", "r²SCAN single point in our DFT code (105 atoms): 697 s on 16 vCPUs (AMD EPYC).", "r²SCAN single point in our DFT code (133 atoms): 154 s on 60 vCPUs (Intel Xeon)."]}